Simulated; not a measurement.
{"formula": "GeAs2Te4", "space_group": "Pnma", "property": "band gap", "method": {"name": "HSE06, without phonons or spin–orbit coupling, but for the values that name the coupling", "program": "dft", "known_error": "In our tests on 27 semiconductors to which it gave under 1 eV, HSE06 missed the measured gap by 0.2 eV on average."}, "notes": ["HSE06's band edges were sought on its k-mesh, at points where the ground state's bands lie at or near their edges, and where its own levels pointed to a narrower gap. So a place that symmetry doesn't fix is usually taken from those bands, and is only rough.", "The change that spin–orbit coupling makes to the gap is from HSE06 made self-consistent with it.", "In our tests on 16 gaps under 4 eV, HSE06 with the coupling was 0.2 eV narrower than measured on average, and it can be 1 eV narrower in an ionic crystal.", "Coordinates of k are in the reciprocal axes of the conventional cell."], "values": {"band_gap_eV": 0.87, "gap_type": "indirect", "valence_top_at": "near k = (0, 0.14, 0)", "conduction_bottom_at": "zone-boundary point k = (0, 0, 0.5)", "least_direct_gap_eV": 1.03, "least_direct_gap_at": "near k = (0, 0.04, 0.41)", "band_gap_with_spin_orbit_eV": 0.78, "least_direct_gap_with_spin_orbit_eV": 0.9}, "structure": {"cell": {"a": 14.065, "b": 4.063, "c": 14.317}, "sites": [["Ge", "4c", 0.0985, 0.25, 0.0616], ["As", "4c", 0.3024, 0.25, 0.3261], ["As", "4c", 0.4027, 0.25, 0.9403], ["Te", "4c", 0.0323, 0.25, 0.8829], ["Te", "4c", 0.2404, 0.25, 0.4999], ["Te", "4c", 0.3071, 0.25, 0.7566], ["Te", "4c", 0.4742, 0.25, 0.1225]], "relaxed_in": "r²SCAN+rVV10", "starting_structure": "a calculated one from the Alexandria database"}, "ground_state": {"method": "r²SCAN+rVV10", "program": "dft", "energy_above_hull_meV_per_atom": 29, "band_gap_eV": 0.66, "band_gap_with_spin_orbit_eV": 0.59, "magnetic_order": "none"}, "notes_on_the_results": {"notes": ["The remaining notes are on the crystal's structure and ground state.", "Another structure of this formula, one from the Materials Project in space group R-3m, whose strongest bonds, judged by their lengths, form layers, lies 6 meV per atom below the crystal."]}, "run_times": {"this_property": ["HSE06 single point with band energies (28 atoms, 10 k-points, bands at 9 k-points): 45 s on 32 vCPUs (AMD EPYC).", "HSE06 single point with band energies (28 atoms, 4 k-points, bands at 3 k-points): 35 s on 16 vCPUs (AMD EPYC).", "HSE06+SOC single point with band energies (28 atoms, 4 k-points, bands at 3 k-points): 3.3 min on 32 vCPUs (AMD EPYC).", "Together these used 2.3 vCPU-hours."]}}